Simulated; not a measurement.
{"formula": "K2PbUS4", "space_group": "P2/m", "property": "band gap", "method": {"name": "HSE06, without phonons or spin–orbit coupling", "program": "dft", "known_error": "We have no test on such magnets, and in our tests on four magnetic dioxides of actinides HSE06 missed the measured gap by 0.3 eV on average."}, "notes": ["Whether the gap is direct is judged in the zone of the magnetic cell, which is twice as large as the crystal's primitive cell and folds its bands.", "Spin–orbit coupling, which is left out, splits a partly filled f shell, and may change this gap markedly.", "The remaining notes are on the crystal's structure and ground state.", "A partly filled 5f shell has several states in r²SCAN, and a calculation can end in one that is up to 0.1 eV per atom above the lowest, with another gap and another ranking of the magnetic orders.", "The ground state's moments on uranium are the spins alone, without the orbital moments that spin–orbit coupling brings. The real moments on uranium, and their order, may be quite different, or they may vanish.", "r²SCAN puts the filled 5f levels of uranium too high and the empty ones too low, so the real gap may be much wider than r²SCAN's.", "r²SCAN+rVV10 can choose the wrong magnetic order, or give one to a crystal that really has none."], "caution": "The crystal's structure or ground state is in some doubt; see the notes after the results.", "values": {"band_gap_eV": 2.46, "gap_type": "indirect", "least_direct_gap_eV": 2.56, "band_gap_with_spin_orbit_eV": null}, "structure": {"cell": {"a": 7.289, "b": 4.168, "c": 7.562, "beta": 108.07}, "sites": [["K", "1a", 0, 0, 0], ["K", "1e", 0.5, 0.5, 0], ["Pb", "1f", 0, 0.5, 0.5], ["U", "1g", 0.5, 0, 0.5], ["S", "2m", 0.2654, 0, 0.7104], ["S", "2n", 0.283, 0.5, 0.294]], "relaxed_in": "r²SCAN+rVV10", "starting_structure": "a calculated one from the Alexandria database"}, "ground_state": {"method": "r²SCAN+rVV10", "program": "dft", "energy_above_hull_meV_per_atom": 0, "band_gap_eV": 0.73, "band_gap_with_spin_orbit_eV": 0.52, "magnetic_order": "antiferromagnetic", "kind_of_order_is_decided_in_this_method": false}, "notes_on_the_results": {"notes": ["HSE06 with spin–orbit coupling isn't set up here for magnets. The change that the coupling makes in r²SCAN+rVV10 would leave a gap of 2.25 eV, but what it does to this partly filled shell there needn't hold in HSE06.", "The remaining notes are on the crystal's structure and ground state.", "The magnetic order is undecided, since the lowest states are too close to rank with confidence.", "A run with spin–orbit coupling can settle in several states, so it was started both afresh and from the saved density of a run without the coupling. The start from the density gives the values with the coupling, since it ended 18 meV per uranium atom below the fresh start, which had a gap of 0.66 eV. These starts can't rule out a still lower state. Each run that read the density was on the DFT code, and its time includes a repeat of the run that saved it."]}, "run_times": {"this_property": ["HSE06 single point with band energies, 2 runs (16 atoms, 18 k-points, bands at 7 k-points, spin-polarised): 10 to 22 min each on 16 vCPUs.", "PBEsol+U single point, 2 runs (16 atoms, 6 k-points, spin-polarised): 14 s to 1.7 min each on 4 vCPUs (Intel Xeon).", "PBEsol+U search for the lowest filling of the orbitals (16 atoms, 6 k-points, spin-polarised, light settings): 7.8 min on 4 vCPUs (Intel Xeon).", "Together these used 9.2 vCPU-hours."]}}